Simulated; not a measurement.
{"formula": "ZrF4", "space_group": "P2_1/c", "property": "point defect", "of": {"defect": "Ta on Zr's site"}, "method": {"name": "HSE06 supercell at one k-point, with the atoms held where r²SCAN left them after a search in PBEsol, and corrected for its size", "program": "VASP 6.6.1, with our DFT code for the band gap and the permittivities, and pydefect 0.10.1 for the correction", "known_error": "Twenty donors' levels were 0.13 eV from measured ones on average, but the eight deeper than 0.1 eV were 0.3 off and the worst 1.2."}, "notes": ["Charges from +1 to −1 were calculated, in a supercell of 80 atoms whose images lie 10.1 Å apart. There, at one mean-value k-point, away from Γ, VASP relaxed ten defect structures with PBEsol, and then, with r²SCAN, the best at each charge that the defect held. A relaxation stops, often at its first step in the second functional, once it is predicted to gain under 4 meV more in the first or 8 meV in the second, and that gain is counted. One that runs out of steps may have up to 50 meV left. The size correction (after Kumagai and Oba) uses a static permittivity of 8.7 to 12.4 by axis.", "Spin–orbit coupling is left out, though it is strong in the 5d shell of Ta, so any level or spin that involves that shell is less sure.", "The remaining notes are on the crystal's structure and ground state.", "The measured crystal that matches it was made under high pressure, and may be only metastable at normal pressure.", "The gap of a halide in r²SCAN is typically 25 to 35% too narrow, by our tests."], "caution": "Some of these results are doubtful; see the notes after them.", "values": {"stable_charges": null, "transition_levels": null}, "structure": {"cell": {"a": 5.589, "b": 5.602, "c": 7.98, "beta": 105.91}, "sites": [["Zr", "4e", 0.2117, 0.1666, 0.1698], ["F", "4e", 0.0053, 0.0399, 0.7086], ["F", "4e", 0.1414, 0.6578, 0.5213], ["F", "4e", 0.3131, 0.2405, 0.4522], ["F", "4e", 0.4827, 0.0423, 0.7348]], "relaxed_in": "r²SCAN", "starting_structure": "a measured one from the Crystallography Open Database"}, "ground_state": {"method": "r²SCAN", "program": "our DFT code", "energy_above_hull_meV_per_atom": 0, "magnetic_order": "none"}, "notes_on_the_results": {"notes": ["VASP then ran HSE06 on three of the defect's structures and on the perfect cell, with the atoms held. Those are the states that were stable in r²SCAN or might become so, with any other spin that lay lowest in PBEsol but that neither of the two could hold, and the hybrid hasn't tested any other charge. The valence-band top is the perfect cell's highest level, moved by r²SCAN's step from its k-point to the true top, and the gap of 7.8 eV is HSE06's by our DFT code.", "Its levels in HSE06 aren't settled, since not every run finished soundly.", "Counting from the valence-band top, the study from r²SCAN's energies, in the same gap, has (+1/0) at 6.28 eV; (0/−1) at 7.80 eV. Not all of that study's levels are settled.", "These further numbers aren't settled. By HSE06's own states, at +1 and 0, (+1/0) lies 1.67 eV below the conduction-band bottom."]}, "run_times": {"this_property": ["Our DFT code, r²SCAN single point (20 atoms, 40 k-points): 8 s on 4 vCPUs (AMD EPYC).", "Our DFT code, HSE06 single point with band energies (20 atoms, 24 k-points, bands at 4 k-points): 82 s on 16 vCPUs (AMD EPYC).", "Our DFT code, r²SCAN single point with band energies (20 atoms, 90 k-points, bands at 4 k-points): 16 s on 4 vCPUs (AMD EPYC).", "Our DFT code, r²SCAN DFPT Γ-point phonons, permittivity and Born charges with their ground state (20 atoms, 40 k-points, further k-points of its own for the field's response): 41 s on 16 vCPUs (AMD EPYC).", "pydefect, finite-size charge corrections, 11 runs: 2 to 3 s each on 4 vCPUs (AMD EPYC), summing to 30 s.", "Its runs, timed or not, include those on the perfect crystal, and the semilocal search for the defect's structures."]}}